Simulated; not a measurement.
{"formula": "ZrAuAl", "space_group": "P6_3mc", "property": "plasma frequency and Fermi velocity", "method": {"name": "r²SCAN", "program": "The DFT code and BoltzTraP2 26.3.1", "known_error": "In our tests on 28 metals, its plasma frequencies missed the measured ones by 13% in the median and were mostly too high, most of all in the magnets Fe and FeSn, at 1.7 and 2.6 times the measured."}, "notes": ["BoltzTraP2 interpolated the bands from 162 irreducible k-points. The sums over the Fermi surface are at 300 K, without spin–orbit coupling. The plasma frequency is Drude's, unscreened. All electrons are taken to have one mean free path λ, which isn't calculated. Correlations that make electrons heavier are left out."], "values": {"plasma_frequency_eV": 1.98, "rms_fermi_velocity_1e5_m_per_s": 3.06, "resistivity_times_mean_free_path_1e-16_ohm_m2": 47.2, "lowest_plasma_frequency_eV": 1.59, "highest_plasma_frequency_eV": 2.15, "resistivity_times_mean_free_path_along_best_axis_1e-16_ohm_m2": 44.8, "resistivity_times_mean_free_path_along_worst_axis_1e-16_ohm_m2": 53.1}, "structure": {"cell": {"a": 4.405, "c": 6.7}, "sites": [["Zr", "2a", 0, 0, 0], ["Au", "2b", "1/3", "2/3", 0.1871], ["Al", "2b", "1/3", "2/3", 0.7705]], "relaxed_in": "r²SCAN", "starting_structure": "a calculated one, made by putting other elements into a structure from the Materials Project or the Crystallography Open Database and relaxing it with the learned potential PET-OMat"}, "ground_state": {"method": "r²SCAN", "program": "dft", "energy_above_hull_meV_per_atom": 0, "magnetic_order": "none"}, "notes_on_the_results": {"notes": ["The plasma frequency is 2.15 eV in the ab plane and 1.59 along c, with a root mean square of 1.98. On their own k-mesh, these sums have 0.30 states per eV and atom at the Fermi level.", "The resistivity times λ is 44.8 × 10⁻¹⁶ Ω m² in the ab plane and 53.1 along c, with a harmonic mean of 47.2."]}, "run_times": {"this_property": ["r²SCAN single point with band energies, 2 runs (6 atoms, 486 k-points): 13 s (bands at 64 k-points) and 20 s (bands at 162 k-points) on 4 vCPUs (AMD EPYC).", "r²SCAN single point with band energies (6 atoms, 486 k-points, bands at 320 k-points): 13 s on 16 vCPUs (AMD EPYC).", "BoltzTraP2, band interpolation and Boltzmann transport, 2 runs (6 atoms): 3 s (3 bands, 64 irreducible k-points) and 4 s (5 bands, 162 irreducible k-points) on 4 vCPUs (AMD EPYC).", "Together these used 6.1 vCPU-minutes."]}}